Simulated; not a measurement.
{"series": "Knocking atoms off a rearranged form of bare monoclinic HfO₂(001), then modified (O replaced by S: 9 in the cell, or 8.5 per nm²), along the normal", "what_changes": "the kicked atoms", "about": "These values are gathered from the members' own records, and the series may have further members that aren't given here. A pair of members is compared in the methods that have both. The methods disagree on it if two put it in opposite orders, each by more than any stated margin, and it's otherwise too close to tell if one is within that margin. Signs are counted likewise. A percentage is null where the mean size is within the margin. Agreement between methods doesn't show that they're right.", "quantities": [{"quantity": "the least kick that takes it off, in eV", "methods_and_checks": ["Molecular dynamics in r²SCAN in VASP, on few k-points, with each threshold found to within 3%. Where surfaces are compared, each has one site, chosen for its few bonds to the host, and beside a foreign atom if any is. It needn't be the easiest site. A group's atoms all get the same velocity, and the threshold for a recoil of just one of them could be quite different. A sample was searched again in other functionals. Three thresholds in r²SCAN were checked against electron-beam damage. A threshold's largest part is the energy to free an atom, which was checked by 24 elements' cohesive energies, without zero-point or spin–orbit terms. In r²SCAN those are a mean of 0.36 eV (6%) off, and the differences between elements 0.51 eV (25%), of which 94% have the right sign. The three thresholds meet the marks that were set beforehand, and those differences miss theirs, of 20%. Neither check has a surface of this sort, so it's unchecked."], "members": [{"member": "Hf from atom 81, with 6 bonds to O and S", "note": "HfS₂ leaves. Its own record lists doubts.", "r²SCAN": 13.7}, {"member": "HfS from atom 81, with 6 bonds to Hf, O and S", "note": "HfS₂ leaves. Its own record lists doubts.", "r²SCAN": 15.1}, {"member": "HfS₄ from atom 81, with 9 bonds to Hf and O", "note": "HfS₂ leaves. Its own record lists doubts.", "r²SCAN": 16.9}]}, {"quantity": "the frozen removal energy, in eV", "methods_and_checks": ["In VASP, on few k-points. The energy to take the kicked atoms far away with every atom frozen, theirs and the slab's, as single points on the r²SCAN structure. The slab and the free atoms are each neutral, and each the lowest that a few starting spins led to. The other methods start from r²SCAN's electronic states, and only rVV10 has long-range dispersion. Nothing relaxes, so it's more than a desorption energy. It can't be measured."], "members": [{"member": "Hf from atom 81, with 6 bonds to O and S", "note": "Its own record lists doubts.", "r²SCAN": 18.02, "r²SCAN+rVV10": 18.34, "PBEsol": 18.08, "RPBE": 16.14, "HSE06": 18.12}, {"member": "HfS from atom 81, with 6 bonds to Hf, O and S", "note": "Its own record lists doubts.", "r²SCAN": 14.71, "r²SCAN+rVV10": 15.21, "PBEsol": 14.44, "RPBE": 12.36, "HSE06": 14.68}, {"member": "HfS₄ from atom 81, with 9 bonds to Hf and O", "note": "Its own record lists doubts.", "r²SCAN": 20.45, "r²SCAN+rVV10": 21.37, "PBEsol": 20.18, "RPBE": 17.06, "HSE06": 20.37}], "agreement": {"margin": 0.1, "all methods": {"on_each_member's_sign": {"agree": 3, "disagree": 0}, "on_each_pair's_order": {"agree": 3, "disagree": 0}}, "r²SCAN+rVV10 against r²SCAN": {"on_each_member's_sign": {"agree": 3, "disagree": 0}, "on_each_pair's_order": {"agree": 3, "disagree": 0}, "mean_difference": 0.58, "mean_absolute_difference_as_percent_of_the_mean_size": 3.3, "mean_absolute_difference_in_changes_between_members_as_percent_of_their_mean_size": 10.5}, "PBEsol against r²SCAN": {"on_each_member's_sign": {"agree": 3, "disagree": 0}, "on_each_pair's_order": {"agree": 3, "disagree": 0}, "mean_difference": -0.16, "mean_absolute_difference_as_percent_of_the_mean_size": 1.1, "mean_absolute_difference_in_changes_between_members_as_percent_of_their_mean_size": 5.7}, "RPBE against r²SCAN": {"on_each_member's_sign": {"agree": 3, "disagree": 0}, "on_each_pair's_order": {"agree": 3, "disagree": 0}, "mean_difference": -2.54, "mean_absolute_difference_as_percent_of_the_mean_size": 14.3, "mean_absolute_difference_in_changes_between_members_as_percent_of_their_mean_size": 26.3}, "HSE06 against r²SCAN": {"on_each_member's_sign": {"agree": 3, "disagree": 0}, "on_each_pair's_order": {"agree": 3, "disagree": 0}, "mean_difference": -0.00333, "mean_absolute_difference_as_percent_of_the_mean_size": 0.4, "mean_absolute_difference_in_changes_between_members_as_percent_of_their_mean_size": 3.1}}}]}